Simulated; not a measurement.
{"formula": "MnCuGa", "space_group": "P-62m", "property": "magnetic ground state among collinear orders", "method": {"name": "r²SCAN", "program": "dft", "known_error": "On metals of V to Ni other than oxides and halides in our tests, it told rightly whether a magnet has a net moment or is an antiferromagnet in 82 of 96, made strong magnets' net moments 14% too large on average, and gave moments to 13 of 22 that have no magnetic order. Its competing phases and elements may have used any of our builds. Put on one zero, their energies agreed within 0.13 meV per atom in nine of ten, but about one magnetic run in fifty ended in another state."}, "notes": ["The moments are spins alone, and a site's is that within a sphere whose radius is about 0.4 of its atom's shortest bond.", "Plain r²SCAN's moments in the antiferromagnetic metals that we tested were about right where the measured ones are large, but 1 to 2 μB too high where those are about 2 μB or less. Plain r²SCAN also gives moments, small or large, to many metals that have no magnetic order.", "r²SCAN's large moments on Mn made several metals' volumes over 5% too large in our tests."], "caution": "Some of these results are doubtful; see the notes after them.", "values": {"magnetic_order": "antiferromagnetic", "kind_of_order_is_decided_in_this_method": true, "net_moment_μB_per_formula_unit": 0.0, "site_moments_μB": {"Mn": [3.81, -3.81, 3.76, -3.76], "Ga": [0.07, -0.07, 0.04, -0.04]}, "list_of_orders": [{"order": "the ground state's order (spins opposed in none of the Mn–Mn pairs at 2.83 Å, 2/3 at 3.88 Å and none at 4.52 Å)", "energy_meV_per_magnetic_atom": -13.2}, {"order": "spins opposed in none of the Mn–Mn pairs at 2.83 Å, 1/3 at 3.88 Å and 2/3 at 4.52 Å", "energy_meV_per_magnetic_atom": -10.1}, {"order": "spins opposed in none of the Mn–Mn pairs at 2.83 Å, 2/3 at 3.88 Å and 2/3 at 4.52 Å", "energy_meV_per_magnetic_atom": -1.0}, {"order": "parallel spins", "energy_meV_per_magnetic_atom": 0}, {"order": "spins opposed in all of the Mn–Mn pairs at 2.83 Å, none at 3.88 Å and none at 4.52 Å", "energy_meV_per_magnetic_atom": 38}]}, "structure": {"cell": {"a": 7.045, "c": 2.88}, "sites": [["Mn", "3f", 0.3699, 0, 0], ["Cu", "1a", 0, 0, 0], ["Cu", "2d", "1/3", "2/3", 0.5], ["Ga", "3g", 0.7035, 0, 0.5]], "relaxed_in": "r²SCAN", "starting_structure": "a calculated one from the Alexandria database"}, "ground_state": {"method": "r²SCAN", "program": "dft", "energy_above_hull_meV_per_atom": 32}, "notes_on_the_results": {"notes": ["By their coarse meshes of k-points, the list's energies can be several meV off.", "The crystal lies 32 meV per atom above another structure of this formula, one from Alexandria in space group P6_3/mmc.", "Spins are parallel out to 2.88 Å, and opposed in 2/3 of the Mn–Mn pairs at 3.86 Å and in none at 4.51 Å. The spins form (100) layers 1.6 to 2.3 Å apart, three up and three down.", "This is the lowest state found from eight collinear starts. The list's distances and energies, per Mn, are from rougher runs with fewer k-points, on the structure relaxed from parallel spins. With the two compared states relaxed and with the full k-points, this state lies 14.1 meV per Mn below parallel spins. The list leaves out further states, from +54 up.", "In its magnetic order, a distortion strains the crystal by up to 0.3% and shifts atoms by up to 0.02 Å, which is averaged out in the structure that is given."]}}